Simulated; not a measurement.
{"formula": "VGaAl", "space_group": "I4/mmm", "property": "electric field gradients and quadrupole couplings", "method": {"name": "r²SCAN", "program": "dft", "known_error": "In our tests on 74 crystals, 83 quadrupole couplings of various elements lay typically 10% from the measured ones, and within 25% four times in five, though small ones can be far off."}, "notes": ["The gradients are for atoms at rest. Vzz is the tensor's principal value of largest size. A coupling is the size of eQVzz/h, for the isotope's tabulated quadrupole moment Q (Stone, IAEA, INDC(NDS)-0833, 2021)."], "caution": "Some of these results are doubtful; see the notes after them.", "structure": {"cell": {"a": 3.764, "c": 12.886}, "sites": [["V", "4c", 0, 0.5, 0], ["Ga", "4e", 0, 0, 0.146], ["Al", "4e", 0, 0, 0.3441]], "relaxed_in": "r²SCAN", "starting_structure": "a calculated one from the Alexandria database"}, "values": {"sites": {"V": {"Vzz_1e21_V_per_m2": 1.79, "asymmetry": 0.3, "isotope": "51V", "quadrupole_coupling_size_MHz": 2.25, "highest_NQR_line_MHz": 0.478}, "Ga": {"Vzz_1e21_V_per_m2": -5.32, "asymmetry": 0.0, "isotope": "69Ga", "quadrupole_coupling_size_MHz": 22.0, "highest_NQR_line_MHz": 11.0}, "Al": {"Vzz_1e21_V_per_m2": -2.21, "asymmetry": 0.0, "Vzz_axis": "along c (towards a neighbouring Ga)", "isotope": "27Al", "quadrupole_coupling_size_MHz": 7.83, "highest_NQR_line_MHz": 2.35}}}, "ground_state": {"method": "r²SCAN", "program": "dft", "energy_above_hull_meV_per_atom": 81, "magnetic_order": "none"}, "notes_on_the_results": {"notes": ["By Löwdin's projections, Al's p orbital along the axis of Vzz holds 0.82 electrons, and the two across it 0.64 each on average. These counts move charge from anions to cations, so they compare only between sites with like neighbours, and to about 0.03 electron. In our tests an imbalance of under 0.2 electron followed the gradient poorly.", "At V and Ga, a coarser mesh of k-points may change the gradient by up to a quarter, or by 0.04 × 10²¹ V/m² where it is small.", "The remaining notes are on the crystal's structure and ground state.", "The crystal's relaxation began in space group Immm with 6 atoms in the primitive cell, and ended within 0.03 Å of the higher symmetry of space group I4/mmm."]}, "run_times": {"this_property": ["r²SCAN single point with electric field gradients, 2 runs (6 atoms): 9 s (2,304 k-points) and 16 s (4,608 k-points) on 16 vCPUs (AMD EPYC).", "r²SCAN single point (6 atoms, 1,125 k-points): 21 s on 4 vCPUs (Intel Xeon).", "Together these used 8.1 vCPU-minutes."]}}